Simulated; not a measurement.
{"formula": "Sr2SnGe2", "space_group": "P4/mbm", "property": "Bader charges", "method": {"name": "r²SCAN, with Bader's analysis of the density", "program": "our DFT code", "known_error": "In our tests on over 100 crystals, our DFT code's and VASP's mean charges of an element differed by 0.01 e in the median, and by about 0.3 e at most, in perchlorates, where our DFT code's match a calculation with all the electrons."}, "notes": ["A Bader charge is not an oxidation state: in a salt it's usually smaller, and in an alloy it also counts how the atoms share the space.", "Our own script averages the atoms' charges, and gives any maximum of the density on a bond between two like atoms of a non-metal or metalloid to those atoms.", "Electrons between the atoms, as in an electride, count as an atom's unless the density has a maximum there.", "The values leave out spin–orbit coupling."], "caution": "The crystal's structure or ground state is in some doubt; see the notes after the results.", "structure": {"cell": {"a": 7.664, "c": 4.727}, "sites": [["Sr", "4g", 0.1797, 0.6797, 0], ["Sn", "2b", 0, 0, 0.5], ["Ge", "4h", 0.3845, 0.8845, 0.5]], "relaxed_in": "r²SCAN", "starting_structure": "a calculated one from the Alexandria database"}, "values": {"mean_charges_e": {"Sr": 1.34, "Sn": -0.52, "Ge": -1.08}, "mean_basin_volumes_Å3": {"Sr": 20.2, "Sn": 36.7, "Ge": 30.9}}, "ground_state": {"method": "r²SCAN", "program": "our DFT code", "energy_above_hull_meV_per_atom": 50, "magnetic_order": "none"}, "notes_on_the_results": {"notes": ["The remaining notes are on the crystal's structure and ground state.", "Another structure of this formula, one built by analogy with a form of Sr₂PbGe₂, in space group Cmmm, lies 14 meV per atom below the crystal."]}, "run_times": {"this_property": ["Our DFT code, r²SCAN single point with Bader charges (10 atoms, 350 k-points): 31 s on 4 vCPUs (AMD EPYC)."]}}